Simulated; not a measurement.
{"formula": "Ti5Ir6Ga", "space_group": "Immm", "property": "electric field gradients and quadrupole couplings", "method": {"name": "r²SCAN", "program": "dft", "known_error": "These runs use the DFT code's usual PAW data, as the ground state did."}, "notes": ["The gradients are for atoms at rest. Vzz is the tensor's principal value of largest size. A coupling is the size of eQVzz/h, for the isotope's tabulated quadrupole moment Q (Stone, IAEA, INDC(NDS)-0833, 2021). A site's number counts its element's sites in the structure's order.", "Spin–orbit coupling is left out, which can move the gradients at and beside Ir. In our tests it moved some heavy elements' by next to nothing, and Bi's in Bi₂Se₃ by over half.", "The gradients are those of the magnetic state, whose order, uneven filling of the orbitals or slight distortion can give a site a gradient or an asymmetry that the structure's symmetry forbids. Where it makes a site's atoms differ, the largest is given. An NQR line leaves out the hyperfine field of that order, which would split it.", "The remaining notes are on the crystal's structure and ground state.", "r²SCAN can give a metal moments that are too large, or that the real one lacks, and can choose the wrong order."], "caution": "Some of these results are doubtful; see the notes after them.", "values": {"sites": {"Ti1": {"Vzz_1e21_V_per_m2": 1.79, "asymmetry": 0.35, "isotope": "49Ti", "quadrupole_coupling_size_MHz": 10.7, "highest_NQR_line_MHz": 2.26}, "Ti2": {"Vzz_1e21_V_per_m2": -1.6, "asymmetry": 0.04, "isotope": "49Ti", "quadrupole_coupling_size_MHz": 9.54, "highest_NQR_line_MHz": 2.04}, "Ti3": {"Vzz_1e21_V_per_m2": 1.49, "asymmetry": 0.64, "isotope": "49Ti", "quadrupole_coupling_size_MHz": 8.89, "highest_NQR_line_MHz": 1.82}, "Ir1": {"Vzz_1e21_V_per_m2": -3.82, "asymmetry": 0.29, "Vzz_axis": "along c", "isotope": "191Ir", "quadrupole_coupling_size_MHz": 75.5, "highest_NQR_line_MHz": 38.3}, "Ir2": {"Vzz_1e21_V_per_m2": 12.0, "asymmetry": 0.27, "Vzz_axis": "along b", "isotope": "191Ir", "quadrupole_coupling_size_MHz": 236, "highest_NQR_line_MHz": 120}, "Ga": {"Vzz_1e21_V_per_m2": -1.96, "asymmetry": 0.26, "isotope": "69Ga", "quadrupole_coupling_size_MHz": 8.09, "highest_NQR_line_MHz": 4.09}}}, "structure": {"cell": {"a": 4.15, "b": 6.874, "c": 12.345}, "sites": [["Ti", "2a", 0, 0, 0], ["Ti", "4i", 0, 0, 0.3262], ["Ti", "4j", 0.5, 0, 0.1524], ["Ir", "4h", 0, 0.2308, 0.5], ["Ir", "8l", 0, 0.2617, 0.1683], ["Ga", "2d", 0.5, 0, 0.5]], "relaxed_in": "r²SCAN", "starting_structure": "a calculated one from the Alexandria database"}, "ground_state": {"method": "r²SCAN", "program": "dft", "energy_above_hull_meV_per_atom": 4, "magnetic_order": "antiferromagnetic"}, "notes_on_the_results": {"notes": ["At Ir1, a coarser mesh of k-points changes the gradient by 16%.", "By Löwdin's projections in the DFT code, Ir1's d orbitals hold 8.02 electrons, and dxy + dx²−y² − (dxz + dyz)/2 − dz² is +0.02, with z along the axis of Vzz; Ir2's d orbitals hold 8.01 electrons, and dxy + dx²−y² − (dxz + dyz)/2 − dz² is −0.07, with z along the axis of Vzz. These counts move charge from anions to cations, so they compare only between sites with like neighbours, and to about 0.03 electron. A positive imbalance makes Vzz more positive, but uneven p orbitals, which aren't counted, often outweigh it.", "The gradient at Ir1 and Ir2 is less sure than the known error says.", "At Ti1, Ti2, Ti3 and Ga, a coarser mesh of k-points may change the gradient by up to a quarter, or by 0.04 × 10²¹ V/m² where it is small."]}, "run_times": {"this_property": ["r²SCAN single point with electric field gradients (24 atoms, 560 k-points, spin-polarised): 88 s on 16 vCPUs (AMD EPYC).", "r²SCAN single point with electric field gradients on a coarser k-mesh as a check (24 atoms, 270 k-points, spin-polarised): 1.7 min on 16 vCPUs (Intel Xeon).", "r²SCAN single point (24 atoms, 240 k-points, spin-polarised): 88 s on 16 vCPUs (AMD EPYC).", "Together these used 74 vCPU-minutes."]}}